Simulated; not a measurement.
{"series": "Core levels after adsorption of the compounds MMe3 on hydroxylated MgO(111), with 13.1 bridging OH per nm²", "what_changes": "the central atom M", "about": "These values are gathered from the members' own records, and the series may have further members that aren't given here. A pair of members is compared in the methods that have both. The methods disagree on it if two put it in opposite orders, each by more than any stated margin, and it's otherwise too close to tell if one is within that margin. Signs are counted likewise. A percentage is null where the mean size is within the margin. Agreement between methods doesn't show that they're right.", "quantities": [{"quantity": "shift of the named atom's line from the free molecule's, in eV", "methods_and_checks": ["Plane-wave PAW DFT in VASP 6.6.1, as the difference of total energies with and without a core hole, corrected on a surface for the hole's periodic images. Each functional takes the same structure, which r²SCAN+rVV10 in our DFT code relaxed, mostly from a learned potential's proposal. Each element's binding energies are tied to one measured line, so the functionals' agreement on their size shows little, and it's their changes between members that test them. The runs have a frozen core, and on our test molecules r²SCAN's 2p shifts of Al, Si, P and S were on average 6 to 7% larger than all-electron PySCF's, by up to 0.6 eV, and some metals' were off by as large a share or more. A small shift whose initial- and final-state parts nearly cancel can be off by a larger one. A member with unlike atoms of an element gives the sort that its note names. Unless the quantity names an element, that atom can be of another element from one member to the next, as the one that binds comes first. Outside metals each face has its own zero, its vacuum level, so a change of binding energy between faces includes that of their potentials, and spectra wouldn't show it as it stands. Members can differ in their site and coverage, and their own records have the known errors."], "members": [{"member": "AlMe3", "note": "2p3/2 of Al in AlMe3, bonded to 3 C, and to O of the surface; counted from free AlMe3's Al bonded to 3 C; its sort is unchecked against measurements", "r²SCAN": -3.8, "HSE06": -3.87, "PBEsol": -3.85}, {"member": "GaMe3", "note": "2p3/2 of Ga in GaMe3, bonded to 3 C, and to O of the surface; counted from free GaMe3's Ga bonded to 3 C; its sort is unchecked against measurements", "r²SCAN": -3.52, "HSE06": -3.54, "PBEsol": -3.55}, {"member": "InMe3", "note": "3d5/2 of In in InMe3, bonded to 3 C, and to O of the surface; counted from free InMe3's In bonded to 3 C; its sort is unchecked against measurements", "r²SCAN": -3.24, "HSE06": -3.26, "PBEsol": -3.27}], "agreement": {"margin": 0.1, "all methods": {"on_each_member's_sign": {"agree": 3, "disagree": 0}, "on_each_pair's_order": {"agree": 3, "disagree": 0}}, "HSE06 against r²SCAN": {"on_each_member's_sign": {"agree": 3, "disagree": 0}, "on_each_pair's_order": {"agree": 3, "disagree": 0}, "mean_difference": -0.0367, "mean_absolute_difference_as_percent_of_the_mean_size": 1.0, "mean_absolute_difference_in_changes_between_members_as_percent_of_their_mean_size": 8.9}, "PBEsol against r²SCAN": {"on_each_member's_sign": {"agree": 3, "disagree": 0}, "on_each_pair's_order": {"agree": 3, "disagree": 0}, "mean_difference": -0.0367, "mean_absolute_difference_as_percent_of_the_mean_size": 1.0, "mean_absolute_difference_in_changes_between_members_as_percent_of_their_mean_size": 3.6}}}, {"quantity": "C 1s binding energy from the clean face's vacuum level, in eV", "methods_and_checks": ["Plane-wave PAW DFT in VASP 6.6.1, as the difference of total energies with and without a core hole, corrected on a surface for the hole's periodic images. Each functional takes the same structure, which r²SCAN+rVV10 in our DFT code relaxed, mostly from a learned potential's proposal. Each element's binding energies are tied to one measured line, so the functionals' agreement on their size shows little, and it's their changes between members that test them. The runs have a frozen core, and on our test molecules r²SCAN's 2p shifts of Al, Si, P and S were on average 6 to 7% larger than all-electron PySCF's, by up to 0.6 eV, and some metals' were off by as large a share or more. A small shift whose initial- and final-state parts nearly cancel can be off by a larger one. A member with unlike atoms of an element gives the sort that its note names. Unless the quantity names an element, that atom can be of another element from one member to the next, as the one that binds comes first. Outside metals each face has its own zero, its vacuum level, so a change of binding energy between faces includes that of their potentials, and spectra wouldn't show it as it stands. Members can differ in their site and coverage, and their own records have the known errors."], "members": [{"member": "AlMe3", "note": "1s of C in AlMe3, bonded to 3 H and Al; its sort is unchecked against measurements", "r²SCAN": 286.38, "HSE06": 286.37, "PBEsol": 286.48}, {"member": "GaMe3", "note": "1s of C in GaMe3, bonded to 3 H and Ga; its sort is unchecked against measurements", "r²SCAN": 286.85, "HSE06": 286.83, "PBEsol": 286.93}, {"member": "InMe3", "note": "1s of C in InMe3, bonded to 3 H and In; its sort is unchecked against measurements", "r²SCAN": 286.9, "HSE06": 286.91, "PBEsol": 287.0}], "agreement": {"margin": 0.1, "all methods": {"on_each_member's_sign": {"agree": 3, "disagree": 0}, "on_each_pair's_order": {"agree": 2, "disagree": 0, "too_close_to_tell": 1}}, "HSE06 against r²SCAN": {"on_each_member's_sign": {"agree": 3, "disagree": 0}, "on_each_pair's_order": {"agree": 2, "disagree": 0, "too_close_to_tell": 1}, "mean_difference": -0.00667, "mean_absolute_difference_as_percent_of_the_mean_size": 0.0, "mean_absolute_difference_in_changes_between_members_as_percent_of_their_mean_size": 5.8}, "PBEsol against r²SCAN": {"on_each_member's_sign": {"agree": 3, "disagree": 0}, "on_each_pair's_order": {"agree": 2, "disagree": 0, "too_close_to_tell": 1}, "mean_difference": 0.0933, "mean_absolute_difference_as_percent_of_the_mean_size": 0.0, "mean_absolute_difference_in_changes_between_members_as_percent_of_their_mean_size": 3.8}}}, {"quantity": "shift from the substrate's own line, of a surface atom that the species has changed, in eV", "methods_and_checks": ["Plane-wave PAW DFT in VASP 6.6.1, as the difference of total energies with and without a core hole, corrected on a surface for the hole's periodic images. Each functional takes the same structure, which r²SCAN+rVV10 in our DFT code relaxed, mostly from a learned potential's proposal. Each element's binding energies are tied to one measured line, so the functionals' agreement on their size shows little, and it's their changes between members that test them. The runs have a frozen core, and on our test molecules r²SCAN's 2p shifts of Al, Si, P and S were on average 6 to 7% larger than all-electron PySCF's, by up to 0.6 eV, and some metals' were off by as large a share or more. A small shift whose initial- and final-state parts nearly cancel can be off by a larger one. A member with unlike atoms of an element gives the sort that its note names. Unless the quantity names an element, that atom can be of another element from one member to the next, as the one that binds comes first. Outside metals each face has its own zero, its vacuum level, so a change of binding energy between faces includes that of their potentials, and spectra wouldn't show it as it stands. Members can differ in their site and coverage, and their own records have the known errors."], "members": [{"member": "AlMe3", "note": "1s of surface O bonded to H and 3 Mg, and to Al of the species; its sort is unchecked against measurements", "r²SCAN": 2.58, "HSE06": 2.61, "PBEsol": 2.37}, {"member": "GaMe3", "note": "1s of surface O bonded to H and 3 Mg, and to Ga of the species; its sort is unchecked against measurements", "r²SCAN": 2.24, "HSE06": 2.28, "PBEsol": 2.07}, {"member": "InMe3", "note": "1s of surface O bonded to H and 3 Mg, and to In of the species; its sort is unchecked against measurements", "r²SCAN": 2.11, "HSE06": 2.15, "PBEsol": 1.94}], "agreement": {"margin": 0.1, "all methods": {"on_each_member's_sign": {"agree": 3, "disagree": 0}, "on_each_pair's_order": {"agree": 3, "disagree": 0}}, "HSE06 against r²SCAN": {"on_each_member's_sign": {"agree": 3, "disagree": 0}, "on_each_pair's_order": {"agree": 3, "disagree": 0}, "mean_difference": 0.0367, "mean_absolute_difference_as_percent_of_the_mean_size": 1.6, "mean_absolute_difference_in_changes_between_members_as_percent_of_their_mean_size": 2.1}, "PBEsol against r²SCAN": {"on_each_member's_sign": {"agree": 3, "disagree": 0}, "on_each_pair's_order": {"agree": 3, "disagree": 0}, "mean_difference": -0.183, "mean_absolute_difference_as_percent_of_the_mean_size": 7.9, "mean_absolute_difference_in_changes_between_members_as_percent_of_their_mean_size": 8.5}}}]}